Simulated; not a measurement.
{"formula": "C20H14N2O8", "space_group": "P-1", "property": "point defect", "of": {"defect": "F on O's site", "site": ["O", "2i", 0.005, 0.8409, 0.1117]}, "method": {"name": "HSE06 supercell at one k-point, with the atoms held where r²SCAN+rVV10 left them after a search in PBEsol, and corrected for its size", "program": "VASP 6.6.1, with our DFT code for the band gap and the permittivities, and pydefect 0.10.1 for the correction"}, "notes": ["Only the nearest neighbours are listed, so longer bonds may be left out."], "caution": "Some of these results are doubtful; see the notes after them.", "values": {"host_band_gap_eV": 2.29, "stable_charges": [1, 0], "further_charges_may_be_stable": true, "transition_levels": [{"charges": "+1/0", "above_valence_band_eV": null, "below_conduction_band_eV": null}]}, "structure": {"cell": {"a": 3.629, "b": 10.012, "c": 12.196, "alpha": 67.95, "beta": 83.53, "gamma": 84.18}, "sites": [["C", "2i", 0.034, 0.2123, 0.2861], ["C", "2i", 0.0462, 0.659, 0.321], ["C", "2i", 0.0966, 0.9774, 0.4589], ["C", "2i", 0.1134, 0.7295, 0.1888], ["C", "2i", 0.1142, 0.29, 0.1677], ["C", "2i", 0.1684, 0.0673, 0.3347], ["C", "2i", 0.2879, 0.5373, 0.3171], ["C", "2i", 0.3677, 0.6018, 0.1907], ["C", "2i", 0.3788, 0.0071, 0.2588], ["C", "2i", 0.4502, 0.0898, 0.1403], ["H", "2i", 0.015, 0.4016, 0.1253], ["H", "2i", 0.1345, 0.7344, 0.6615], ["H", "2i", 0.2092, 0.8664, 0.4832], ["H", "2i", 0.2754, 0.3869, 0.4774], ["H", "2i", 0.3796, 0.2961, 0.0092], ["H", "2i", 0.3846, 0.9501, 0.9219], ["H", "2i", 0.4926, 0.8962, 0.2929], ["O", "2i", 0.005, 0.8409, 0.1117], ["O", "2i", 0.1418, 0.3043, 0.6015], ["O", "2i", 0.4095, 0.4147, 0.3936], ["O", "2i", 0.4344, 0.4323, 0.8861], ["N", "2i", 0.3186, 0.2281, 0.0985]], "relaxed_in": "r²SCAN+rVV10", "starting_structure": "a measured one from the Crystallography Open Database"}, "ground_state": {"method": "r²SCAN+rVV10", "program": "our DFT code", "energy_above_hull_meV_per_atom": 295, "magnetic_order": "none"}, "notes_on_the_results": {"notes": ["Charges from +1 to −1 were calculated, in a supercell of 132 atoms whose images lie 10.9 Å apart. There, at one mean-value k-point, away from Γ, VASP relaxed eleven defect structures with PBEsol, and then, with r²SCAN+rVV10, the best at each charge that the defect held. A relaxation stops, often at its first step in the second functional, once it is predicted to gain under 4 meV more in the first or 8 meV in the second, and that gain is counted. One that runs out of steps may have up to 50 meV left. The size correction (after Kumagai and Oba) uses a static permittivity of 3.3 to 8.5 by axis. Of three sites it is on the one that is lowest at a charge of +1, by 0.60 and 0.66 eV in PBEsol. Its other charges were started only there, and on another site its levels may differ. Of the four sites that O has, only three were calculated.", "VASP then ran HSE06 on two of the defect's structures and on the perfect cell, with the atoms held. Those are the states that were stable in r²SCAN or might become so, and the hybrid hasn't tested any other charge. The valence-band top is the perfect cell's highest level, moved by r²SCAN's step from its k-point to the true top, and the gap of 2.3 eV is HSE06's by our DFT code.", "As the Fermi level rises through the gap, the defect's charge goes from +1 to 0. (+1/0) isn't settled: at a charge of 0, the search for a trapped electron found only one that has at most a quarter of its orbital on any one atom, and whose depth this method can't give. It isn't known whether the defect can turn negative.", "Counting from the valence-band top, the study from r²SCAN+rVV10's energies, in the same gap, has (+1/0) not settled.", "At a charge of +1, it has 1 C at 1.32 Å, where O had 1 C at 1.22 Å.", "In HSE06 some of the charge is in a band at a charge of 0, so that state is left out.", "At a charge of −1 the extra electrons spread widely from each of the search's usual starting structures that settled in PBEsol, whose conduction band lies too low. A DX centre isn't ruled out.", "These further numbers aren't settled. A state at a charge of 0 isn't counted, since some of the charge is in a band. If it is counted, then by HSE06's own states, at +1 and 0, (+1/0) lies 0.08 eV below the conduction-band bottom. The energy of an electron in a wide orbital depends on the cell. At its one k-point, the perfect crystal's lowest empty level lies 0.10 eV above the conduction-band bottom, and the electron gains up to 0.11 eV by exchange with itself.", "The remaining notes are on the crystal's structure and ground state.", "Its volume ends 6% smaller than in the measured structure from which it began. The calculation leaves out thermal and zero-point expansion.", "In our tests on crystals of molecules, so narrow a gap in r²SCAN+rVV10 was typically 25 to 40% narrower than HSE06's, which may itself be too narrow."], "on_the_method": {"known_error": "Twenty donors' levels were 0.13 eV from measured ones on average, but the eight deeper than 0.1 eV were 0.3 off and the worst 1.2."}}, "run_times": {"this_property": ["Our DFT code, r²SCAN single point, 2 runs (44 atoms): 5 s (32 k-points) and 15 s (108 k-points) on 16 vCPUs (AMD EPYC).", "Our DFT code, r²SCAN single point with band energies, 3 runs (44 atoms): from 5 s (48 k-points, bands at 4 k-points) to 20 s (32 k-points, bands at 106 k-points) on 16 vCPUs (AMD EPYC), summing to 37 s.", "Our DFT code, HSE06 single point with band energies (44 atoms, 48 k-points, bands at 2 k-points): 3.6 min on 32 vCPUs (Intel Xeon).", "Our DFT code, r²SCAN DFPT Γ-point phonons, permittivity and Born charges with their ground state (44 atoms, 60 k-points, further k-points of its own for the field's response): 96 s on 16 vCPUs (AMD EPYC).", "pydefect, finite-size charge corrections, 19 runs: 2 to 4 s each on 4 vCPUs, summing to 58 s.", "Its runs, timed or not, include those on the perfect crystal, and the semilocal search for the defect's structures."]}}